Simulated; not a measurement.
{"formula": "Ba3GeO", "space_group": "Pnma", "property": "band gap under pressure", "method": {"name": "r²SCAN+rVV10, from cells of slightly less and more volume with the shape and atoms relaxed, at 0 K", "program": "dft", "known_error": "In our tests of r²SCAN on nine mostly stiff crystals without moments, the gap's dE/d ln V was on average 1.0 eV from the measured one and its dE/dP 7 meV per GPa, though a soft crystal's error per GPa can be many times that."}, "caution": "The crystal's structure or ground state is in some doubt; see the notes after the results.", "values": {"gap_slope_with_pressure_meV_per_GPa": -36.9, "gap_slope_with_log_volume_eV": 1.56, "least_direct_gap_slope_with_log_volume_eV": 1.5, "hydrostatic_bulk_modulus_GPa": 42.3}, "structure": {"cell": {"a": 7.582, "b": 10.701, "c": 7.513}, "sites": [["Ba", "4c", 0.0147, 0.25, 0.0733], ["Ba", "8d", 0.2171, 0.0381, 0.7162], ["Ge", "4c", 0.4706, 0.25, 0.9903], ["O", "4a", 0, 0, 0]], "relaxed_in": "r²SCAN+rVV10", "starting_structure": "a calculated one from the Materials Project"}, "ground_state": {"method": "r²SCAN+rVV10", "program": "dft", "energy_above_hull_meV_per_atom": 0, "band_gap_eV": 0.44, "magnetic_order": "none"}, "notes_on_the_results": {"notes": ["With 2% less and more volume (steps of 0.02 in ln V), and the shape and atoms relaxed, the pressure changes by +0.88 and −0.81 GPa, which is a bulk modulus of 42.3 GPa. Each 1% of volume changes a by 0.38%, b by 0.34% and c by 0.28%.", "The r²SCAN+rVV10 gap changes by −31 meV when squeezed and by +31 meV when stretched, so dE/d ln V is 1.56 eV and dE/dP is −36.9 meV per GPa.", "The least direct gap changes by −30 meV when squeezed and by +30 meV when stretched, so its dE/d ln V is 1.50 eV and its dE/dP is −35.4 meV per GPa.", "The remaining notes are on the crystal's structure and ground state.", "In r²SCAN+rVV10, a gap as narrow as this crystal's is often half the real one, or less."]}, "run_times": {"this_property": ["r²SCAN+rVV10 relaxation in a fixed cell, 6 runs (20 atoms, 72 k-points): from 18 s (1 step) to 99 s (5 steps) on 16 vCPUs (AMD EPYC), summing to 4.8 min.", "r²SCAN+rVV10 single point with band energies, 3 runs (20 atoms, 36 k-points, bands at 34 k-points): 12 to 13 s each on 16 vCPUs (AMD EPYC), summing to 37 s.", "Together these used 87 vCPU-minutes."]}}